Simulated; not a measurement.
{"formula": "Hf2CN", "space_group": "R-3m", "property": "plasma frequency and Fermi velocity", "method": {"name": "r²SCAN", "program": "The DFT code and BoltzTraP2 26.3.1", "known_error": "In our tests on 28 metals, its plasma frequencies missed the measured ones by 13% in the median and were mostly too high, most of all in the magnets Fe and FeSn, at 1.7 and 2.6 times the measured."}, "notes": ["BoltzTraP2 interpolated the bands from 396 irreducible k-points. The sums over the Fermi surface are at 300 K, without spin–orbit coupling. The plasma frequency is Drude's, unscreened. All electrons are taken to have one mean free path λ, which isn't calculated. Correlations that make electrons heavier are left out."], "caution": "The crystal's structure or ground state is in some doubt; see the notes after the results.", "structure": {"cell": {"a": 3.242, "c": 15.892}, "sites": [["Hf", "6c", 0, 0, 0.2514], ["C", "3a", 0, 0, 0], ["N", "3b", 0, 0, 0.5]], "relaxed_in": "r²SCAN", "starting_structure": "a calculated one from the Materials Project"}, "values": {"plasma_frequency_eV": 6.78, "rms_fermi_velocity_1e5_m_per_s": 9.7, "resistivity_times_mean_free_path_1e-16_ohm_m2": 10.8, "lowest_plasma_frequency_eV": 6.6, "highest_plasma_frequency_eV": 6.86, "resistivity_times_mean_free_path_along_best_axis_1e-16_ohm_m2": 10.6, "resistivity_times_mean_free_path_along_worst_axis_1e-16_ohm_m2": 11.1}, "ground_state": {"method": "r²SCAN", "program": "dft", "energy_above_hull_meV_per_atom": 9, "magnetic_order": "none"}, "notes_on_the_results": {"notes": ["The plasma frequency is 6.86 eV in the ab plane and 6.60 along c, with a root mean square of 6.78.", "The resistivity times λ is 10.6 × 10⁻¹⁶ Ω m² in the ab plane and 11.1 along c, with a harmonic mean of 10.8.", "The remaining notes are on the crystal's structure and ground state.", "The crystal lies 9 meV per atom above another structure of this formula, one from our own calculations in space group I4_1/amd."]}, "run_times": {"this_property": ["r²SCAN single point with band energies, 3 runs (4 atoms, 864 k-points): from 6 s (bands at 320 k-points) to 10 s (bands at 396 k-points) on 4 vCPUs, summing to 23 s.", "BoltzTraP2, band interpolation and Boltzmann transport, 2 runs (4 atoms, 3 bands): 8 s (144 irreducible k-points) and 8 s (396 irreducible k-points) on 4 vCPUs (Intel Xeon).", "Together these used 2.6 vCPU-minutes."]}}